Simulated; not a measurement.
{"formula": "Ta5Nb4Fe", "space_group": "P4/mmm", "property": "magnetocrystalline anisotropy and orbital moments", "method": {"name": "r²SCAN with spin–orbit coupling, in the projected form, by second variation, summed by tetrahedra", "program": "dft", "known_error": "On 20 ferromagnetic metals in our tests, given their measured structures and orders, it had the measured easy direction for 16 and the anisotropy constant within a factor of two for 10, but another order can reverse its sign. r²SCAN has no unique form for spins that can tilt. On 60 random magnets with small cells, in the DFT code but with smearing, older PAW data and coarser k-meshes, the spin–orbit part in its multicollinear form, which we trust less, differed from the projected form's by a median of 21%, and had the other sign for 6. In the projected form, second variation came within 10% of self-consistent runs for 56 of the 58 of those that had both."}, "notes": ["With so heavy an element, second variation can be a third off a self-consistent result.", "The anisotropy is for 0 K, and includes the dipolar energy. We haven't tested the orbital moments against measurements.", "An element's sites are numbered as they come in the structure.", "The remaining notes are on the crystal's structure and ground state.", "r²SCAN puts the magnetic metals Cr, Fe and Co too low in energy beside many of their compounds, so one that has been made can seem unstable, most of all where that element is among its competing phases.", "r²SCAN can give a metal moments that are too large, or that the real one lacks, and can choose the wrong order."], "caution": "The crystal's structure or ground state is in some doubt; see the notes after the results.", "structure": {"cell": {"a": 3.256, "c": 16.347}, "sites": [["Ta", "1a", 0, 0, 0], ["Ta", "2g", 0, 0, 0.2067], ["Ta", "2g", 0, 0, 0.4095], ["Nb", "2h", 0.5, 0.5, 0.1026], ["Nb", "2h", 0.5, 0.5, 0.3071], ["Fe", "1d", 0.5, 0.5, 0.5]], "relaxed_in": "r²SCAN", "starting_structure": "a calculated one from the Alexandria database"}, "values": {"anisotropy_constant_MJ_per_m3": 1.55, "anisotropy_energy_meV_per_magnetic_atom": 1.7, "easy_axis": "c", "direction_is_clear_of_the_k_point_error": true, "orbital_moments_μB": {"spins along c": {"Ta3": -0.011, "Nb2": -0.015, "Fe": 0.063}, "spins along a": {"Ta3": -0.025, "Nb2": -0.011, "Fe": 0.067}}}, "ground_state": {"method": "r²SCAN", "program": "dft", "energy_above_hull_meV_per_atom": 38, "magnetic_order": "antiferromagnetic", "kind_of_order_is_decided_in_this_method": false}, "notes_on_the_results": {"notes": ["In the calculated order, spins are parallel out to 16.28 Å, and opposed in all of the Fe–Fe pairs at 16.35 Å and in none at 16.60 Å. The real crystal's pattern can be another.", "Spin–orbit coupling is added to the collinear state by second variation. In r²SCAN the spin moments within atomic spheres are Ta3 ±0.28, Fe ±1.95 μB.", "The easy axis is c. Spins at right angles to it, along a, cost 1.67 meV per magnetic atom more, so K = 1.55 MJ/m³, to within about 0.10 from the k-points and how they are summed.", "In meV per magnetic atom, the energy along a less that along c is made of +1.78 from spin–orbit coupling in second variation with smearing, −0.09 from removing the smearing and −0.02 from the dipolar fields between the atoms (without a sample's shape). Half the change in each element's spin–orbit energy is Ta +1.76, Nb −0.12, Fe −0.01. That splits what two elements cause together equally between them, and would add up to the first part if second order were exact.", "Orbital moments are means over a site's atoms, projected on orthogonalised (Löwdin) atomic orbitals, in second variation, and positive where parallel to the atom's spin.", "The dipolar part is summed over the spin density of the run without spin–orbit coupling. It leaves out each atom's field on itself, taking an atom to be all the points that lie nearest to it. With touching spheres as the atoms, it would be −0.01 meV per magnetic atom, in place of −0.02.", "In its projected form, r²SCAN sees the spin density only along the direction that is being tested, so a tilt of the spins away from that direction has no exchange field.", "The finest k-mesh has 1,296 points. The directions' energies are summed on it by tetrahedra, which have no smearing but converge more slowly with the k-mesh. The density, the spin and orbital moments and the elements' shares have a Gaussian smearing of 0.1 eV. The PAW data and the cutoff, of 561 eV, are the defaults of the DFT code.", "The remaining notes are on the crystal's structure and ground state.", "The magnetic order is undecided, since the lowest states are too close to rank with confidence."]}, "run_times": {"this_property": ["r²SCAN single point (20 atoms, 162 k-points, spin-polarised): 54 s on 8 vCPUs (Intel Xeon).", "NumPy and SciPy, dipolar sum over the spin density: 9 s on 8 vCPUs (Intel Xeon).", "r²SCAN single point with force-theorem magnetic anisotropy, continued from the converged state, 2 runs (20 atoms, 162 k-points, spin-polarised): 2.9 min and 7.7 min (1,296-point k-mesh for the non-self-consistent bands) on 8 vCPUs (Intel Xeon).", "Together these used 93 vCPU-minutes."]}}